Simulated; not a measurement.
{"formula": "Pt3BBi", "space_group": "C2/m", "property": "relaxed structure and formation energy", "method": {"name": "r²SCAN", "program": "dft", "known_error": "On compounds other than oxides and halides in our tests, it missed measured formation enthalpies by 0.06 eV per atom and volumes by 1.6% on average. Its competing phases and elements may have used any of our builds. Put on one zero, their energies agreed within 0.13 meV per atom in nine of ten, but about one magnetic run in fifty ended in another state."}, "notes": ["A learned potential took the relaxation's first steps, and DFT finished it. No distortion of lower symmetry was looked for, except any that an order of spins or orbitals brings, so the crystal may be unstable against one.", "The values with spin–orbit coupling rest on a further run, with no atom moved. All the others leave it out. In our tests on four compounds of Pb, formation energies lay 0.12 eV per atom below measured enthalpies on average without the coupling, and 0.03 below with it.", "The hull is built from a list of measured and predicted phases of these elements, in the same method. Most of those were relaxed by a learned potential and then loosely by DFT, which in a few left the potential's cell as it was.", "In our tests the cohesive energies of 22 transition metals missed by 0.4 eV per atom on average, and a compound carries its elements' errors in proportion.", "Without spin–orbit coupling, which lowers free atoms of Tl, Pb, Bi and Po, the cohesive energy is too high.", "The states at the Fermi level are averaged over about 0.1 eV.", "A label such as Pt1 counts that element's sites, in the structure's order.", "Our list of phases has no other structure of this formula, so none was compared."], "structure": {"cell": {"a": 10.67, "b": 5.679, "c": 6.003, "beta": 115.91}, "sites": [["Pt", "4i", 0.0584, 0, 0.2552], ["Pt", "8j", 0.1891, 0.2473, 0.7452], ["B", "4i", 0.1601, 0, 0.0045], ["Bi", "4i", 0.421, 0, 0.7084]], "relaxed_in": "r²SCAN", "before_relaxation": {"source": "a calculated one from the Alexandria database", "space_group": "C2/m", "cell": {"a": 10.692, "b": 5.749, "c": 6.015, "beta": 115.42}, "sites": [["Pt", "4i", 0.0584, 0, 0.2567], ["Pt", "8j", 0.1902, 0.247, 0.745], ["B", "4i", 0.1601, 0, 0.004], ["Bi", "4i", 0.4244, 0, 0.7102]]}}, "values": {"formation_energy_eV_per_atom": -0.208, "energy_above_hull_meV_per_atom": 74, "cohesive_energy_eV_per_atom": 5.31, "band_gap_eV": 0.0, "states_at_fermi_level_per_eV_per_atom": 0.43, "unenhanced_sommerfeld_coefficient_mJ_per_K2_per_mol_of_atoms": 1.01, "density_g_per_cm3": 16.34, "volume_Å3_per_atom": 16.36, "magnetic_order": "none", "formation_energy_with_spin_orbit_eV_per_atom": -0.133, "band_gap_with_spin_orbit_eV": 0.0, "states_at_fermi_level_with_spin_orbit_per_eV_per_atom": 0.42, "dimensions_of_bonding": 3, "is_polar": false, "nearest_neighbours_Å": {"Pt–B": 2.17, "Pt–Bi": 2.84}, "neighbours": {"Pt1": "2 B at 2.17 and 2.21 Å (102° apart), 7 Pt at 2.76 to 3.05 Å and 2 Bi at 2.85 Å", "Pt2": "2 B at 2.19 and 2.22 Å (103° apart), 6 Pt at 2.75 to 3.05 Å and 3 Bi (1 at 2.84, 1 at 2.94 and 1 at 3.12 Å)", "B": "6 Pt at 2.17 to 2.22 Å [BPt₆ trigonal prism]", "Bi": "8 Pt at 2.84 to 3.12 Å and 1 Bi at 3.15 Å"}, "lowest_mixture_of_other_formulas": [{"formula": "Pt2B", "space_group": "Pnnm", "share_of_atoms": 0.6, "formation_energy_eV_per_atom": -0.285, "structure_is_by_analogy": true}, {"formula": "PtBi", "space_group": "P6_3/mmc", "share_of_atoms": 0.4, "formation_energy_eV_per_atom": -0.277, "structure_is_from": "the Materials Project"}], "energy_above_that_mixture_meV_per_atom": 74}, "notes_on_the_results": {"notes": ["The formation energy is relative to fcc Pt, α-rhombohedral B and rhombohedral Bi.", "No lower state came from starting with parallel spins."]}, "run_times": {"relaxation_and_ground_state": ["The learned potential PET-MAD, first guess at the structure, which DFT may not use (10 atoms): 17 s on 4 vCPUs (AMD EPYC).", "r²SCAN single point, 2 runs (10 atoms): 12 s (180 k-points, light settings) and 14 s (60 k-points, spin-polarised) on 4 vCPUs (AMD EPYC).", "r²SCAN single point, 3 runs (10 atoms): from 8 s (180 k-points, spin-polarised, light settings) to 10 s (576 k-points) on 16 vCPUs (AMD EPYC), summing to 26 s.", "r²SCAN relaxation, 2 runs (10 atoms): 20 s (240 k-points, 10 steps) and 25 s (576 k-points, 7 steps) on 16 vCPUs (AMD EPYC).", "r²SCAN single point with band energies (10 atoms, 288 k-points, bands at 398 k-points): 20 s on 16 vCPUs (AMD EPYC).", "r²SCAN single point with density of states (10 atoms, 5×5×5 k-mesh, 10×10×10 k-mesh for the density of states): 11 s on 16 vCPUs (AMD EPYC).", "r²SCAN+SOC single point with density of states (10 atoms, 5×5×5 k-mesh, 10×10×10 k-mesh for the density of states): 38 s on 16 vCPUs (AMD EPYC).", "Together these used 40 vCPU-minutes."]}}